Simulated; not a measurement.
{"formula": "Ra2TaMoO6", "space_group": "Fm-3m", "property": "magnetic ground state among collinear orders", "method": {"name": "r²SCAN+U (U = 2.7 eV on Mo)", "program": "dft", "known_error": "On oxides and halides with a U in our tests, it told rightly whether a magnet has a net moment or is an antiferromagnet in 158 of 184, missed measured ordered moments by 0.3 μB on average, and gave an order to 10 of 11 that really have none."}, "notes": ["The moments are spins alone, and a site's is that within a sphere whose radius is about 0.4 of its atom's shortest bond. That holds only a third to three quarters of a 4d or 5d ion's spin.", "The values with spin–orbit coupling rest on a further run, with no atom moved and the spins started along c. All the others leave it out.", "Nearly all the compounds of Ra from which the hull is built are copies of like elements' compounds, so a missing competing phase is likelier than usual.", "The gap in r²SCAN+U may be too narrow, but a U on Mo or W can also open a gap in a crystal that is really a metal."], "caution": "Some of these results are doubtful; see the notes after them.", "values": {"magnetic_order": "antiferromagnetic", "kind_of_order_is_decided_in_this_method": true, "net_moment_μB_per_formula_unit": 0.0, "site_moments_μB": {"Mo": [1.74, -1.74]}, "with_spin_orbit": {"sizes_of_spin_moments_μB": {"Mo": 1.74}}, "without_it_on_the_same_k_points": {"sizes_of_spin_moments_μB": {"Mo": 1.74}}, "list_of_orders": [{"order": "the ground state's order (spins opposed in 2/3 of the Mo–Mo pairs at 5.89 Å)", "energy_meV_per_magnetic_atom": -44}, {"order": "spins opposed in half of the Mo–Mo pairs at 5.89 Å", "energy_meV_per_magnetic_atom": -36}, {"order": "parallel spins", "energy_meV_per_magnetic_atom": 0}, {"order": "no moments", "energy_meV_per_magnetic_atom": 2458}]}, "structure": {"cell": {"a": 8.325}, "sites": [["Ra", "8c", 0.25, 0.25, 0.25], ["Ta", "4a", 0, 0, 0], ["Mo", "4b", 0.5, 0.5, 0.5], ["O", "24e", 0.241, 0, 0]], "relaxed_in": "r²SCAN+U (U = 2.7 eV on Mo)", "starting_structure": "a guess, made by putting other elements into another crystal's structure, with its cell estimated from like compounds, by learned potentials and a fit to DFT's volumes"}, "ground_state": {"method": "r²SCAN+U", "program": "dft", "energy_above_hull_meV_per_atom": 0}, "notes_on_the_results": {"notes": ["By their coarse meshes of k-points, the list's energies can be several meV off.", "The lowest calculated mixture of competing phases rests on the fitted energy of Mo, with which that metal's compounds are usually off by 0.1 eV for each of its atoms, and seldom by over 0.3. Alloys and other metal-rich compounds of Mo are left out in r²SCAN+U, and one of them might lower the mixture.", "Spins are opposed in 2/3 of the Mo–Mo pairs at 5.89 Å and in none at 8.33 Å. The spins form alternating (100) layers, 4.2 Å apart.", "This is the lowest state found from four collinear starts. The list's distances and energies, per Mo, are from rougher runs with fewer k-points, on the structure relaxed from parallel spins. With the two compared states relaxed and with the full k-points, this state lies 45 meV per Mo below parallel spins. In the list, the state at +2458 is a metal."]}}